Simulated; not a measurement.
{"series": "On fluorinated bixbyite In₂O₃(111), with 3.4 F per nm², AlL₃ hands one L to one In atom, and leaves with one of the surface's halogen atoms", "what_changes": "the ligand L", "about": "These values are gathered from the members' own records, and the series may have further members that aren't given here. A pair of members is compared in the methods that have both. The methods disagree on it if two put it in opposite orders, each by more than any stated margin, and it's otherwise too close to tell if one is within that margin. Signs are counted likewise. A percentage is null where the mean size is within the margin. Agreement between methods doesn't show that they're right.", "quantities": [{"quantity": "the barrier from the lowest earlier minimum on the surface to the saddle, in eV", "methods_and_checks": ["A model of a step in thermal atomic layer etching. Materials and reagents are varied systematically, so this pair needn't be a known or workable etch. A star marks what is bound to the surface. Each gas is the one written molecule, though some would condense or form dimers, as those of Al and Ga do strongly. Plane-wave PAW DFT on slabs in the DFT code, with no zero-point terms. A learned potential proposed the structures, r²SCAN+rVV10 converged them, and any other method is a single point on those. This sort missed our check against the temperatures at which chlorosilanes begin to exchange Cl for F on fluoride powders, which tests only an order. Over 14 cases, the path's highest point over the free reagent in r²SCAN+rVV10 put 16 of 22 like pairs (73%) in the measured order, where the mark was 75% and chance gives 50%. No other reagent or sort of surface was tested. Si(CH₃)₄, which doesn't react, lay above SiCl₄ on 5 of the 5 fluorides that have both values, where the mark was 5 of 6. No single step's measured barrier was found. RPBE has no dispersion term, so can put a state that dispersion binds, as it does a large adsorbed molecule, far too high. The methods' agreement is therefore also counted without it. A search with twice the effort and another seed led DFT to a highest saddle or a product over 0.1 eV lower in 8 of 28 repeated cases (by up to 1.19 eV), and to another sort of outcome in 3. On bare oxides alone, it found a lower one in 4 of 7. "], "members": [{"member": "CH₃", "note": "F* + Al(CH₃)₃ → CH₃* + AlF(CH₃)₂. Al goes to a bridging F that isn't bonded to that In atom. The Al–F bond is already made at the path's start, and its forming may have a barrier. In r²SCAN+rVV10 this path's own products lie 0.6 eV above the saddle. Its own record lists a doubt. It counts from the gas bound at another site.", "r²SCAN+rVV10": 1.41, "HSE06-D3(BJ)": 1.42, "rev-vdW-DF2": 1.25, "RPBE": 0.94}, {"member": "Cl", "note": "F* + AlCl₃ → Cl* + AlFCl₂. Al goes to a bridging F of the same In atom. The Al–F bond is already made at the path's start, and its forming may have a barrier. In r²SCAN+rVV10 this path's own products lie 0.5 eV above the saddle. No path was converged up to one of its minima, so a higher saddle may lie there. Its own record lists a doubt. It counts from the gas bound at another site. Its saddle is very loose, or another motion's.", "r²SCAN+rVV10": 1.68, "HSE06-D3(BJ)": 1.65, "rev-vdW-DF2": 1.5, "RPBE": 1.4, "ωB97M-V": 1.66}, {"member": "C₂H₅", "note": "F* + Al(C₂H₅)₃ → C₂H₅* + AlF(C₂H₅)₂. Al goes to a bridging F of the same In atom. The Al–F bond is already made at the path's start, and its forming may have a barrier. In r²SCAN+rVV10 this path's own products lie 0.5 eV above the saddle. No path was converged up to one of its minima, so a higher saddle may lie there. In r²SCAN+rVV10 another proposed path, which wasn't followed, has a saddle 0.3 eV lower. Its own record lists a doubt. It counts from the gas bound at another site. ", "r²SCAN+rVV10": 1.62, "HSE06-D3(BJ)": 1.63, "rev-vdW-DF2": 1.38, "RPBE": 1.15}], "agreement": {"margin": 0.03, "all methods but RPBE": {"on_each_member's_sign": {"agree": 3, "disagree": 0}, "on_each_pair's_order": {"agree": 2, "disagree": 0, "too_close_to_tell": 1}}, "all methods": {"on_each_member's_sign": {"agree": 3, "disagree": 0}, "on_each_pair's_order": {"agree": 2, "disagree": 0, "too_close_to_tell": 1}}, "HSE06-D3(BJ) against r²SCAN+rVV10": {"on_each_member's_sign": {"agree": 3, "disagree": 0}, "on_each_pair's_order": {"agree": 2, "disagree": 0, "too_close_to_tell": 1}, "mean_difference": -0.00333, "mean_absolute_difference_as_percent_of_the_mean_size": 1.1, "mean_absolute_difference_in_changes_between_members_as_percent_of_their_mean_size": 14.8}, "rev-vdW-DF2 against r²SCAN+rVV10": {"on_each_member's_sign": {"agree": 3, "disagree": 0}, "on_each_pair's_order": {"agree": 3, "disagree": 0}, "mean_difference": -0.193, "mean_absolute_difference_as_percent_of_the_mean_size": 12.3, "mean_absolute_difference_in_changes_between_members_as_percent_of_their_mean_size": 29.6}, "RPBE against r²SCAN+rVV10": {"on_each_member's_sign": {"agree": 3, "disagree": 0}, "on_each_pair's_order": {"agree": 3, "disagree": 0}, "mean_difference": -0.407, "mean_absolute_difference_as_percent_of_the_mean_size": 25.9, "mean_absolute_difference_in_changes_between_members_as_percent_of_their_mean_size": 70.4}}}, {"quantity": "the largest rise on the whole way from the reactants to the products, any desorption included, in eV", "methods_and_checks": ["A model of a step in thermal atomic layer etching. Materials and reagents are varied systematically, so this pair needn't be a known or workable etch. A star marks what is bound to the surface. Each gas is the one written molecule, though some would condense or form dimers, as those of Al and Ga do strongly. Plane-wave PAW DFT on slabs in the DFT code, with no zero-point terms. A learned potential proposed the structures, r²SCAN+rVV10 converged them, and any other method is a single point on those. This sort missed our check against the temperatures at which chlorosilanes begin to exchange Cl for F on fluoride powders, which tests only an order. Over 14 cases, the path's highest point over the free reagent in r²SCAN+rVV10 put 16 of 22 like pairs (73%) in the measured order, where the mark was 75% and chance gives 50%. No other reagent or sort of surface was tested. Si(CH₃)₄, which doesn't react, lay above SiCl₄ on 5 of the 5 fluorides that have both values, where the mark was 5 of 6. No single step's measured barrier was found. RPBE has no dispersion term, so can put a state that dispersion binds, as it does a large adsorbed molecule, far too high. The methods' agreement is therefore also counted without it. A search with twice the effort and another seed led DFT to a highest saddle or a product over 0.1 eV lower in 8 of 28 repeated cases (by up to 1.19 eV), and to another sort of outcome in 3. On bare oxides alone, it found a lower one in 4 of 7. "], "members": [{"member": "CH₃", "note": "F* + Al(CH₃)₃ → CH₃* + AlF(CH₃)₂. Al goes to a bridging F that isn't bonded to that In atom. The Al–F bond is already made at the path's start, and its forming may have a barrier. In r²SCAN+rVV10 this path's own products lie 0.6 eV above the saddle. Its own record lists a doubt.", "r²SCAN+rVV10": 2.55, "HSE06-D3(BJ)": 2.57, "rev-vdW-DF2": 2.07, "RPBE": 1.17}, {"member": "Cl", "note": "F* + AlCl₃ → Cl* + AlFCl₂. Al goes to a bridging F of the same In atom. The Al–F bond is already made at the path's start, and its forming may have a barrier. In r²SCAN+rVV10 this path's own products lie 0.5 eV above the saddle. No path was converged up to one of its minima, so a higher saddle may lie there. In r²SCAN+rVV10 it is the leaving molecule's desorption (with any later settling of the surface), after the exchange, from the most strongly bound state that was found, into which no path was calculated. Along the path alone it's 2.80 eV. Its own record lists a doubt.", "r²SCAN+rVV10": 3.0, "HSE06-D3(BJ)": 3.06, "rev-vdW-DF2": 2.47, "RPBE": 1.55, "ωB97M-V": 2.96}, {"member": "C₂H₅", "note": "F* + Al(C₂H₅)₃ → C₂H₅* + AlF(C₂H₅)₂. Al goes to a bridging F of the same In atom. The Al–F bond is already made at the path's start, and its forming may have a barrier. In r²SCAN+rVV10 this path's own products lie 0.5 eV above the saddle. No path was converged up to one of its minima, so a higher saddle may lie there. In r²SCAN+rVV10 another proposed path, which wasn't followed, has a saddle 0.3 eV lower. Its own record lists a doubt.", "r²SCAN+rVV10": 2.59, "HSE06-D3(BJ)": 2.58, "rev-vdW-DF2": 2.04, "RPBE": 1.15}], "agreement": {"margin": 0.03, "all methods but RPBE": {"on_each_member's_sign": {"agree": 3, "disagree": 0}, "on_each_pair's_order": {"agree": 2, "disagree": 0, "too_close_to_tell": 1}}, "all methods": {"on_each_member's_sign": {"agree": 3, "disagree": 0}, "on_each_pair's_order": {"agree": 2, "disagree": 0, "too_close_to_tell": 1}}, "HSE06-D3(BJ) against r²SCAN+rVV10": {"on_each_member's_sign": {"agree": 3, "disagree": 0}, "on_each_pair's_order": {"agree": 2, "disagree": 0, "too_close_to_tell": 1}, "mean_difference": 0.0233, "mean_absolute_difference_as_percent_of_the_mean_size": 1.1, "mean_absolute_difference_in_changes_between_members_as_percent_of_their_mean_size": 15.6}, "rev-vdW-DF2 against r²SCAN+rVV10": {"on_each_member's_sign": {"agree": 3, "disagree": 0}, "on_each_pair's_order": {"agree": 2, "disagree": 0, "too_close_to_tell": 1}, "mean_difference": -0.52, "mean_absolute_difference_as_percent_of_the_mean_size": 19.2, "mean_absolute_difference_in_changes_between_members_as_percent_of_their_mean_size": 15.6}, "RPBE against r²SCAN+rVV10": {"on_each_member's_sign": {"agree": 3, "disagree": 0}, "on_each_pair's_order": {"agree": 2, "disagree": 0, "too_close_to_tell": 1}, "mean_difference": -1.42, "mean_absolute_difference_as_percent_of_the_mean_size": 52.5, "mean_absolute_difference_in_changes_between_members_as_percent_of_their_mean_size": 15.6}}}, {"quantity": "the saddle's energy from the gas, in eV", "methods_and_checks": ["A model of a step in thermal atomic layer etching. Materials and reagents are varied systematically, so this pair needn't be a known or workable etch. A star marks what is bound to the surface. Each gas is the one written molecule, though some would condense or form dimers, as those of Al and Ga do strongly. Plane-wave PAW DFT on slabs in the DFT code, with no zero-point terms. A learned potential proposed the structures, r²SCAN+rVV10 converged them, and any other method is a single point on those. This sort missed our check against the temperatures at which chlorosilanes begin to exchange Cl for F on fluoride powders, which tests only an order. Over 14 cases, the path's highest point over the free reagent in r²SCAN+rVV10 put 16 of 22 like pairs (73%) in the measured order, where the mark was 75% and chance gives 50%. No other reagent or sort of surface was tested. Si(CH₃)₄, which doesn't react, lay above SiCl₄ on 5 of the 5 fluorides that have both values, where the mark was 5 of 6. No single step's measured barrier was found. RPBE has no dispersion term, so can put a state that dispersion binds, as it does a large adsorbed molecule, far too high. The methods' agreement is therefore also counted without it. A search with twice the effort and another seed led DFT to a highest saddle or a product over 0.1 eV lower in 8 of 28 repeated cases (by up to 1.19 eV), and to another sort of outcome in 3. On bare oxides alone, it found a lower one in 4 of 7. "], "members": [{"member": "CH₃", "note": "F* + Al(CH₃)₃ → CH₃* + AlF(CH₃)₂. Al goes to a bridging F that isn't bonded to that In atom. The Al–F bond is already made at the path's start, and its forming may have a barrier. In r²SCAN+rVV10 this path's own products lie 0.6 eV above the saddle. Its own record lists a doubt.", "r²SCAN+rVV10": -0.65, "HSE06-D3(BJ)": -0.66, "rev-vdW-DF2": -0.36, "RPBE": 0.57}, {"member": "Cl", "note": "F* + AlCl₃ → Cl* + AlFCl₂. Al goes to a bridging F of the same In atom. The Al–F bond is already made at the path's start, and its forming may have a barrier. In r²SCAN+rVV10 this path's own products lie 0.5 eV above the saddle. No path was converged up to one of its minima, so a higher saddle may lie there. Its own record lists a doubt. Its saddle is very loose, or another motion's.", "r²SCAN+rVV10": -1.16, "HSE06-D3(BJ)": -1.31, "rev-vdW-DF2": -0.88, "RPBE": 0.01, "ωB97M-V": -1.15}, {"member": "C₂H₅", "note": "F* + Al(C₂H₅)₃ → C₂H₅* + AlF(C₂H₅)₂. Al goes to a bridging F of the same In atom. The Al–F bond is already made at the path's start, and its forming may have a barrier. In r²SCAN+rVV10 this path's own products lie 0.5 eV above the saddle. No path was converged up to one of its minima, so a higher saddle may lie there. In r²SCAN+rVV10 another proposed path, which wasn't followed, has a saddle 0.3 eV lower. Its own record lists a doubt. ", "r²SCAN+rVV10": -0.66, "HSE06-D3(BJ)": -0.7, "rev-vdW-DF2": -0.41, "RPBE": 1.03}], "agreement": {"margin": 0.03, "all methods but RPBE": {"on_each_member's_sign": {"agree": 3, "disagree": 0}, "on_each_pair's_order": {"agree": 2, "disagree": 0, "too_close_to_tell": 1}}, "all methods": {"on_each_member's_sign": {"agree": 0, "disagree": 2, "too_close_to_tell": 1}, "on_each_pair's_order": {"agree": 2, "disagree": 1}}, "HSE06-D3(BJ) against r²SCAN+rVV10": {"on_each_member's_sign": {"agree": 3, "disagree": 0}, "on_each_pair's_order": {"agree": 2, "disagree": 0, "too_close_to_tell": 1}, "mean_difference": -0.0667, "mean_absolute_difference_as_percent_of_the_mean_size": 8.1, "mean_absolute_difference_in_changes_between_members_as_percent_of_their_mean_size": 27.5}, "rev-vdW-DF2 against r²SCAN+rVV10": {"on_each_member's_sign": {"agree": 3, "disagree": 0}, "on_each_pair's_order": {"agree": 2, "disagree": 0, "too_close_to_tell": 1}, "mean_difference": 0.273, "mean_absolute_difference_as_percent_of_the_mean_size": 33.2, "mean_absolute_difference_in_changes_between_members_as_percent_of_their_mean_size": 7.8}, "RPBE against r²SCAN+rVV10": {"on_each_member's_sign": {"agree": 0, "disagree": 2, "too_close_to_tell": 1}, "on_each_pair's_order": {"agree": 2, "disagree": 0, "too_close_to_tell": 1}, "mean_difference": 1.36, "mean_absolute_difference_as_percent_of_the_mean_size": 165.2, "mean_absolute_difference_in_changes_between_members_as_percent_of_their_mean_size": 102.0}}}, {"quantity": "the adsorption energy, in eV", "methods_and_checks": ["A model of a step in thermal atomic layer etching. Materials and reagents are varied systematically, so this pair needn't be a known or workable etch. A star marks what is bound to the surface. Each gas is the one written molecule, though some would condense or form dimers, as those of Al and Ga do strongly. Plane-wave PAW DFT on slabs in the DFT code, with no zero-point terms. A learned potential proposed the structures, r²SCAN+rVV10 converged them, and any other method is a single point on those. This sort missed our check against the temperatures at which chlorosilanes begin to exchange Cl for F on fluoride powders, which tests only an order. Over 14 cases, the path's highest point over the free reagent in r²SCAN+rVV10 put 16 of 22 like pairs (73%) in the measured order, where the mark was 75% and chance gives 50%. No other reagent or sort of surface was tested. Si(CH₃)₄, which doesn't react, lay above SiCl₄ on 5 of the 5 fluorides that have both values, where the mark was 5 of 6. No single step's measured barrier was found. RPBE has no dispersion term, so can put a state that dispersion binds, as it does a large adsorbed molecule, far too high. The methods' agreement is therefore also counted without it. A search with twice the effort and another seed led DFT to a highest saddle or a product over 0.1 eV lower in 8 of 28 repeated cases (by up to 1.19 eV), and to another sort of outcome in 3. On bare oxides alone, it found a lower one in 4 of 7. "], "members": [{"member": "CH₃", "note": "F* + Al(CH₃)₃ → CH₃* + AlF(CH₃)₂. The gas is bound as an adduct, by its Al to the surface's O. Its own record lists a doubt.", "r²SCAN+rVV10": -2.06, "HSE06-D3(BJ)": -2.09, "rev-vdW-DF2": -1.61, "RPBE": -0.37}, {"member": "Cl", "note": "F* + AlCl₃ → Cl* + AlFCl₂. The gas is bound as an adduct, by its Al to the surface's F. Its own record lists a doubt.", "r²SCAN+rVV10": -2.84, "HSE06-D3(BJ)": -2.96, "rev-vdW-DF2": -2.38, "RPBE": -1.39, "ωB97M-V": -2.81}, {"member": "C₂H₅", "note": "F* + Al(C₂H₅)₃ → C₂H₅* + AlF(C₂H₅)₂. The gas is bound as an adduct, by its Al to the surface's O. Its own record lists a doubt.", "r²SCAN+rVV10": -2.27, "HSE06-D3(BJ)": -2.33, "rev-vdW-DF2": -1.79, "RPBE": -0.13}], "agreement": {"margin": 0.03, "all methods but RPBE": {"on_each_member's_sign": {"agree": 3, "disagree": 0}, "on_each_pair's_order": {"agree": 3, "disagree": 0}}, "all methods": {"on_each_member's_sign": {"agree": 3, "disagree": 0}, "on_each_pair's_order": {"agree": 2, "disagree": 1}}, "HSE06-D3(BJ) against r²SCAN+rVV10": {"on_each_member's_sign": {"agree": 3, "disagree": 0}, "on_each_pair's_order": {"agree": 3, "disagree": 0}, "mean_difference": -0.07, "mean_absolute_difference_as_percent_of_the_mean_size": 2.9, "mean_absolute_difference_in_changes_between_members_as_percent_of_their_mean_size": 11.5}, "rev-vdW-DF2 against r²SCAN+rVV10": {"on_each_member's_sign": {"agree": 3, "disagree": 0}, "on_each_pair's_order": {"agree": 3, "disagree": 0}, "mean_difference": 0.463, "mean_absolute_difference_as_percent_of_the_mean_size": 19.4, "mean_absolute_difference_in_changes_between_members_as_percent_of_their_mean_size": 3.8}, "RPBE against r²SCAN+rVV10": {"on_each_member's_sign": {"agree": 3, "disagree": 0}, "on_each_pair's_order": {"agree": 2, "disagree": 1}, "mean_difference": 1.76, "mean_absolute_difference_as_percent_of_the_mean_size": 73.6, "mean_absolute_difference_in_changes_between_members_as_percent_of_their_mean_size": 88.5}}}, {"quantity": "the reaction energy, in eV", "methods_and_checks": ["A model of a step in thermal atomic layer etching. Materials and reagents are varied systematically, so this pair needn't be a known or workable etch. A star marks what is bound to the surface. Each gas is the one written molecule, though some would condense or form dimers, as those of Al and Ga do strongly. Plane-wave PAW DFT on slabs in the DFT code, with no zero-point terms. A learned potential proposed the structures, r²SCAN+rVV10 converged them, and any other method is a single point on those. This sort missed our check against the temperatures at which chlorosilanes begin to exchange Cl for F on fluoride powders, which tests only an order. Over 14 cases, the path's highest point over the free reagent in r²SCAN+rVV10 put 16 of 22 like pairs (73%) in the measured order, where the mark was 75% and chance gives 50%. No other reagent or sort of surface was tested. Si(CH₃)₄, which doesn't react, lay above SiCl₄ on 5 of the 5 fluorides that have both values, where the mark was 5 of 6. No single step's measured barrier was found. RPBE has no dispersion term, so can put a state that dispersion binds, as it does a large adsorbed molecule, far too high. The methods' agreement is therefore also counted without it. A search with twice the effort and another seed led DFT to a highest saddle or a product over 0.1 eV lower in 8 of 28 repeated cases (by up to 1.19 eV), and to another sort of outcome in 3. On bare oxides alone, it found a lower one in 4 of 7. "], "members": [{"member": "CH₃", "note": "F* + Al(CH₃)₃ → CH₃* + AlF(CH₃)₂. Its own record lists a doubt.", "r²SCAN+rVV10": -0.09, "HSE06-D3(BJ)": -0.19, "rev-vdW-DF2": -0.21, "RPBE": -0.03}, {"member": "Cl", "note": "F* + AlCl₃ → Cl* + AlFCl₂. Its own record lists a doubt. ", "r²SCAN+rVV10": -0.62, "HSE06-D3(BJ)": -0.73, "rev-vdW-DF2": -0.61, "RPBE": -0.4, "ωB97M-V": -0.65}, {"member": "C₂H₅", "note": "F* + Al(C₂H₅)₃ → C₂H₅* + AlF(C₂H₅)₂. Its own record lists a doubt.", "r²SCAN+rVV10": -0.19, "HSE06-D3(BJ)": -0.3, "rev-vdW-DF2": -0.27, "RPBE": 0.1}], "agreement": {"margin": 0.03, "all methods but RPBE": {"on_each_member's_sign": {"agree": 3, "disagree": 0}, "on_each_pair's_order": {"agree": 3, "disagree": 0}}, "all methods": {"on_each_member's_sign": {"agree": 1, "disagree": 1, "too_close_to_tell": 1}, "on_each_pair's_order": {"agree": 2, "disagree": 1}}, "HSE06-D3(BJ) against r²SCAN+rVV10": {"on_each_member's_sign": {"agree": 3, "disagree": 0}, "on_each_pair's_order": {"agree": 3, "disagree": 0}, "mean_difference": -0.107, "mean_absolute_difference_as_percent_of_the_mean_size": 35.6, "mean_absolute_difference_in_changes_between_members_as_percent_of_their_mean_size": 1.9}, "rev-vdW-DF2 against r²SCAN+rVV10": {"on_each_member's_sign": {"agree": 3, "disagree": 0}, "on_each_pair's_order": {"agree": 3, "disagree": 0}, "mean_difference": -0.0633, "mean_absolute_difference_as_percent_of_the_mean_size": 23.3, "mean_absolute_difference_in_changes_between_members_as_percent_of_their_mean_size": 24.5}, "RPBE against r²SCAN+rVV10": {"on_each_member's_sign": {"agree": 1, "disagree": 1, "too_close_to_tell": 1}, "on_each_pair's_order": {"agree": 2, "disagree": 1}, "mean_difference": 0.19, "mean_absolute_difference_as_percent_of_the_mean_size": 63.3, "mean_absolute_difference_in_changes_between_members_as_percent_of_their_mean_size": 43.4}}}]}